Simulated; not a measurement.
{"formula": "NaAlGe", "space_group": "P4/nmm", "property": "relaxed structure and ground state", "method": {"name": "revPBE", "program": "dft", "in_general": "The crystal is relaxed with density functional theory in a plane-wave PAW code, using revPBE, a GGA functional, with spin. DFT starts from a learned potential's guess (PET-MAD or PET-OMat) where that lies near the starting structure, and from the starting structure too where the guess goes far. A few collinear magnetic orders are tried wherever a moment survives, and the relaxation keeps the starting symmetry unless such an order lowers it. All this is at 0 K, for perfectly ordered crystals, without zero-point energy, spin–orbit coupling, a Hubbard U or long-range dispersion forces."}, "structure": {"origin_choice": 2, "cell": {"a": 4.22, "c": 7.535}, "sites": [["Na", "2c", 0.25, 0.25, 0.3595], ["Al", "2a", 0.75, 0.25, 0], ["Ge", "2c", 0.25, 0.25, 0.7873]], "relaxed_in": "revPBE", "starting_structure": "a measured one from the Crystallography Open Database", "before_relaxation": {"space_group": "P4/nmm", "origin_choice": 2, "cell": {"a": 4.164, "c": 7.427}, "sites": [["Na", "2c", 0.25, 0.25, 0.382], ["Al", "2a", 0.75, 0.25, 0], ["Ge", "2c", 0.25, 0.25, 0.783]]}}, "values": {"volume_Å3_per_atom": 22.36, "density_g_per_cm3": 3.03, "formation_energy_eV_per_atom": -0.191, "band_gap_eV": 0.0, "magnetic_order": "none"}, "measured": ["Measured at an unlisted temperature: a = 4.164 Å and c = 7.427 Å (Zeitschrift für Naturforschung B 34, 352, 1979; COD 7221266). The relaxed volume is 4.2% larger. In the measured cell, the relaxed fractional coordinates put every atom within 0.17 Å of its measured place. One Na atom's 4 nearest Na in the measured crystal lie at a mean of 3.43 Å, and in the relaxed one the same atoms lie at a mean of 3.66 Å. One Na atom's 4 nearest Al in the measured crystal lie at a mean of 3.52 Å, and in the relaxed one the same atoms lie at a mean of 3.43 Å. Either the calculation or the measurement may be at fault, since published coordinates are often much less sure than the cell."], "notes_on_the_results": {"notes": ["Relaxed NaAlGe: space group P4/nmm, 6 atoms in the primitive cell, 22.36 Å³ per atom, 3.03 g/cm³", "Neighbours: Na has 5 Ge (4 at 3.18 and 1 at 3.22 Å), 4 Al at 3.43 Å and 4 Na at 3.66 Å. Al has 4 Ge at 2.65 Å, 4 Al at 2.98 Å and 4 Na at 3.43 Å. Ge has 4 Al at 2.65 Å and 5 Na (4 at 3.18 and 1 at 3.22 Å).", "DFT ends in this structure both from the starting structure and from a learned potential's guess.", "Formation energy: −0.191 eV per atom, from bcc Na (space group Im-3m), fcc Al (space group Fm-3m) and Ge (space group Fd-3m).", "Magnetism: no moments survive from a start with parallel spins.", "Band gap (revPBE): none, as the valence and conduction bands overlap, by at least 0.30 eV. The density of states at the Fermi level, averaged over about 0.1 eV, is 0.18 per eV per atom."]}, "run_times": {"this_calculation": ["revPBE single point, 5 runs (6 atoms): from 6 s (294 k-points, light settings) to 9 s (648 k-points) on 4 vCPUs (AMD EPYC), summing to 38 s.", "revPBE relaxation, 2 runs (6 atoms, 6 steps): 12 s (128 k-points) and 13 s (294 k-points) on 4 vCPUs (AMD EPYC).", "revPBE single point with band energies, 3 runs (6 atoms, 384 k-points): from 5 s (bands at 7 k-points) to 11 s (bands at 165 k-points) on 4 vCPUs (AMD EPYC), summing to 22 s.", "revPBE single point with band energies (6 atoms, 384 k-points, bands at 514 k-points): 5 s on 16 vCPUs (AMD EPYC).", "Together these used 7.0 vCPU-minutes."]}}